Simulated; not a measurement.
{"formula": "Mg2Pd3In5", "space_group": "Cmc2_1", "property": "orbital make-up of the electronic states", "method": {"name": "r²SCAN, with Löwdin's projections of the states", "program": "our DFT code", "known_error": "In our tests on 61 crystals, our DFT code and VASP agreed within 0.05 eV on a centre and 1 point on a share nine times in ten, but another choice of orbitals often changes a share by 10 to 60% of itself, and typically moves a centre by 0.1 eV, or by 0.3 for an early metal's d and 0.7 for a metal's p."}, "notes": ["Our DFT code projects the states on free atoms' orbitals, made orthogonal by Löwdin's method, and our own script averages over energy, so counts and shares are approximate.", "A shell's centre is the mean energy of the middle 80% of its filled states, over all its element's atoms, and its marks are the means around their 10% and 90% points. Its count includes its share of the bonds, so a formally empty shell has one too.", "Energies are from the Fermi level, and states are counted down to −12 eV, or −17 for In 5s and In 5p. A shell may have gaps between its marks, so its centre is a mean and needn't be a level. Weight in a distant band can pull a mark far out, and the centre too.", "Densities of states are of both spins, and are converged to about 5%, except beside narrow peaks and in dips. Those at the Fermi level are averaged over about 0.1 eV, so beside a steep edge they take in its tail.", "The rest of the states lies in shells that aren't named, such as most elements' outer s, or in no orbital, as between the atoms. Most metals' empty p shells aren't projected on, so their neighbours' counts and shares take in part of that weight.", "These states are calculated without spin–orbit coupling, which would split In 5p."], "values": {"filled_shells": {"Pd 4d": {"electrons_per_atom": 9.4, "centre_eV": -3.42, "lower_mark_eV": -4.6, "upper_mark_eV": -2.3}, "In 5s": {"electrons_per_atom": 1.2, "centre_eV": -5.78, "lower_mark_eV": -8.5, "upper_mark_eV": -1.3}, "In 5p": {"electrons_per_atom": 2.2, "centre_eV": -3.25, "lower_mark_eV": -7.0, "upper_mark_eV": -0.6}}, "states_at_the_fermi_level_per_eV_per_atom": 0.36, "mean_states_per_eV_per_atom_in_ranges_from_the_fermi_level": {"−1.5 to 0 eV": 0.38, "−0.3 to 0 eV": 0.35, "0 to 0.3 eV": 0.34, "0 to 1.5 eV": 0.31}, "shares_at_the_fermi_level_percent": {"In 5p": 56, "In 5s": 15, "Pd 4d": 14, "the rest": 15}, "states_at_the_fermi_level_per_eV_per_atom_of_its_element": {"Pd 4d": 0.17, "In 5s": 0.11, "In 5p": 0.4}}, "structure": {"cell": {"a": 4.494, "b": 29.205, "c": 6.189}, "sites": [["Mg", "4a", 0, 0.017, 0], ["Mg", "4a", 0, 0.3492, 0.0885], ["Pd", "4a", 0, 0.1132, 0.7954], ["Pd", "4a", 0, 0.2888, 0.7544], ["Pd", "4a", 0, 0.4635, 0.7731], ["In", "4a", 0, 0.0876, 0.3685], ["In", "4a", 0, 0.2028, 0.9836], ["In", "4a", 0, 0.2148, 0.4891], ["In", "4a", 0, 0.374, 0.5745], ["In", "4a", 0, 0.4464, 0.218]], "relaxed_in": "r²SCAN", "starting_structure": "a calculated one from the Alexandria database"}, "ground_state": {"method": "r²SCAN", "program": "our DFT code", "energy_above_hull_meV_per_atom": 64, "magnetic_order": "none"}, "notes_on_the_results": {"notes": ["Within 1.5 eV of the Fermi level the density of states, per eV and atom and averaged over about 0.1 eV, is highest (0.45) at −1.35 eV. Within 1.5 eV of the Fermi level it is lowest (0.28) at +1.25 eV."]}, "run_times": {"this_property": ["Our DFT code, r²SCAN single point with density of states (20 atoms, 384 k-points, 2,475-point k-mesh for the density of states): 9.9 min on 16 vCPUs (Intel Xeon)."]}}